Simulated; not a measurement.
{"formula": "Cu3Cr8SnS16", "space_group": "R3m", "property": "lattice thermal conductivity", "of": {"temperature_K": 600}, "method": {"name": "the phonons' Boltzmann equation with three-phonon, four-phonon and isotope scattering but none by electrons or spins, and wave-like tunnelling between branches, on forces from r²SCAN", "program": "The DFT code, phono3py 4.13 and FourPhonon 1.3, with our own scripts for the force constants", "known_error": "In our test on six metals, against the lattice's part in published calculations that have the electrons' scattering, three came within 15% and three were about 2 to 4 times too high, and four carbides and nitrides that we checked for their high values were 4 to 9 times too high."}, "notes": ["The crystal is taken as perfectly ordered, and any mixing of its elements on one kind of site, as in a solid solution, would usually lower the conductivity, and greatly if their masses differ widely.", "The conductivity is a mean over directions, for the perfect lattice as it is at 0 K, whether or not that survives to this temperature.", "The force constants were fitted to the forces in 50 randomly displaced supercells, without the long-range forces of Born charges, which need a gap.", "The forces are those of the ferromagnetic state that was calculated, at 0 K. Heat that the spins carry is left out, and so is their scattering of phonons. That scattering would lower the lattice's part, above all where the spins are disordered.", "In r²SCAN the crystal has no gap, or one of under 0.1 eV. Heat that electrons carry, which is most of a good metal's, is left out, and so is their scattering of phonons. In our test, InAs, InSb and black phosphorus, whose calculated gaps are under 0.1 eV, came within 13% of their measured conductivities. Cu, TiC and θ-TaN came within 15% of the lattice's part in published calculations that have that scattering, but W was 4 times as high. Al was about 2 to 3.5 times as high as published even without it. TiN, HfN, TaC and NbC, which were checked for their high values, were 4 to 9 times as high as published lattice parts.", "The strongest bonds set the cubic forces' share, which says little of a loosely held atom.", "The carriers' medians are weighted by the heat that each mode carries, and that of the free path needn't be the product of the other two. These medians follow whichever modes still carry the heat, so more scattering can raise them.", "Branches are counted from the lowest at each wavevector.", "The phonons' mesh has 225 wavevectors, and a listed mode's share of the heat is that of all its equivalent wavevectors together. The modes nearest Γ also stand for the longer waves that the mesh misses, so their shares, and those of the lowest frequencies, depend on the mesh.", "Tunnelling between branches is in the conductivity, and is left out of the shares of the heat and of the medians.", "But for a few atoms, the crystal's cell is nearly 2 copies of a smaller one.", "The smaller cell's bands and phonon branches are folded into this one's zone, so a gap may be direct, or a state or mode lie at Γ, only by that folding.", "An element's sites are numbered in the order in which the structure lists them.", "The heat capacity and the diffusivity too are the vibrations' alone.", "The supercells' electrons are smeared by 0.2 eV, which weakens any anomaly that comes from the Fermi surface.", "Wavevectors q are in the reciprocal axes of the conventional cell.", "The values leave out spin–orbit coupling.", "The remaining notes are on the crystal's structure and ground state.", "Without a U, r²SCAN can turn an insulating sulfide or selenide with moments into a metal, as r²SCAN did GaV₄S₈ in our tests, though most such metals had no gap in HSE06 either.", "r²SCAN can give a metal moments that are too large, or that the real one lacks, and can choose the wrong order."], "caution": "The crystal's structure or ground state is in some doubt; see the notes after the results.", "values": {"conductivity_W_per_m_K": 5.5, "conductivity_by_axis_W_per_m_K": {"a": 5.4, "b": 5.4, "c": 5.7}, "isotopically_pure_conductivity_W_per_m_K": 5.5, "conductivity_in_100_nm_grains_W_per_m_K": 3.3, "conductivity_by_axis_within_one_100_nm_grain_W_per_m_K": {"a": 3.3, "b": 3.3, "c": 3.2}, "frequency_below_which_heat_is_carried_in_100_nm_grains_cm-1": {"50%": 65, "90%": 152}, "percent_of_heat_by_the_lowest_three_branches_in_100_nm_grains": 67, "lattice_thermal_diffusivity_mm2_per_s": 2.4, "isochoric_heat_capacity_MJ_per_m3_K": 2.26, "heat_carriers": {"median_free_path_nm": 57, "median_speed_km_per_s": 3.0, "median_lifetime_ps": 16, "percent_of_heat_capacity_that_carries_half_the_heat": 0.61}, "frequency_below_which_heat_is_carried_cm-1": {"50%": 54, "90%": 103}, "percent_of_heat_by_frequency_cm-1": {"0 to 20": 10, "20 to 40": 27, "40 to 60": 18, "60 to 80": 28, "80 to 100": 7, "100 to 120": 1, "120 to 140": 2, "140 to 160": 3, "over 160": 4}, "percent_of_heat_by_branch": {"1": 28, "2": 33, "3": 18, "4": 6, "5": 4, "6": 1, "7 to 84": 10}, "modes_that_carry_the_most_heat": [{"branch": 2, "at": "q = (1/5, 0, 0)", "equivalent_wavevectors": 6, "frequency_cm-1": 34, "speed_km_per_s": 3.0, "lifetime_ps": 49, "percent_of_heat": 4.4}, {"branch": 2, "at": "q = (1/5, 0, 1/3)", "equivalent_wavevectors": 6, "frequency_cm-1": 37, "speed_km_per_s": 3.1, "lifetime_ps": 46, "percent_of_heat": 3.9}, {"branch": 1, "at": "q = (1/5, 0, 1/3)", "equivalent_wavevectors": 6, "frequency_cm-1": 36, "speed_km_per_s": 3.2, "lifetime_ps": 38, "percent_of_heat": 3.5}, {"branch": 1, "at": "q = (1/5, 0, 0)", "equivalent_wavevectors": 6, "frequency_cm-1": 33, "speed_km_per_s": 3.1, "lifetime_ps": 35, "percent_of_heat": 3.3}, {"branch": 3, "at": "q = (1/5, 0, 0)", "equivalent_wavevectors": 6, "frequency_cm-1": 65, "speed_km_per_s": 5.6, "lifetime_ps": 10, "percent_of_heat": 3.2}, {"branch": 2, "at": "q = (0, 1/5, 1/3)", "equivalent_wavevectors": 6, "frequency_cm-1": 34, "speed_km_per_s": 3.0, "lifetime_ps": 39, "percent_of_heat": 3.0}, {"branch": 3, "at": "q = (0, 0, 1/3)", "equivalent_wavevectors": 2, "frequency_cm-1": 20, "speed_km_per_s": 6.0, "lifetime_ps": 120, "percent_of_heat": 2.9}, {"branch": 2, "at": "q = (0, 0, 1/3)", "equivalent_wavevectors": 2, "frequency_cm-1": 10, "speed_km_per_s": 3.0, "lifetime_ps": 470, "percent_of_heat": 2.8}], "heat_capacity_weighted_anharmonic_linewidth_percent_of_frequency": 2.0, "cubic_forces_at_classical_thermal_displacements_percent_of_harmonic": 24, "four_phonon_percent_of_heat_carrying_phonons_scattering": 9, "tunnelling_percent_of_conductivity": 7}, "structure": {"cell": {"a": 7.069, "c": 34.46}, "sites": [["Cu", "3a", 0, 0, 0], ["Cu", "3a", 0, 0, 0.1247], ["Cu", "3a", 0, 0, 0.5008], ["Cr", "3a", 0, 0, 0.3168], ["Cr", "3a", 0, 0, 0.8108], ["Cr", "9b", 0.1618, 0.8382, 0.8926], ["Cr", "9b", 0.1627, 0.8373, 0.3982], ["Sn", "3a", 0, 0, 0.6256], ["S", "3a", 0, 0, 0.1909], ["S", "3a", 0, 0, 0.4349], ["S", "3a", 0, 0, 0.6955], ["S", "3a", 0, 0, 0.9323], ["S", "9b", 0.1481, 0.8519, 0.2682], ["S", "9b", 0.1572, 0.8428, 0.7697], ["S", "9b", 0.1772, 0.8228, 0.0233], ["S", "9b", 0.1774, 0.8226, 0.5208]], "relaxed_in": "r²SCAN", "starting_structure": "a guess, made by putting other elements into another crystal's structure, and relaxing or resizing it with learned potentials"}, "ground_state": {"method": "r²SCAN", "program": "dft", "energy_above_hull_meV_per_atom": 0, "magnetic_order": "ferromagnetic", "kind_of_order_is_decided_in_this_method": false}, "notes_on_the_results": {"notes": ["The conductivity would be 9% higher without four-phonon scattering, and unchanged in the relaxation-time approximation.", "Our own correction for the longest sound waves, which phono3py's mesh samples poorly, gives 4% of the conductivity.", "The grains' walls are taken to scatter every phonon. The conductivity in grains includes 0.37 W/(m K) of tunnelling, which was calculated again with the walls' scattering added to the modes' widths. The values by axis within one grain include tunnelling.", "Tunnelling isn't calculated again for the mean values without four-phonon scattering and with one isotope of each element, but is held at 0.38 W/(m K).", "By the fitted force constants, the lowest optical mode at Γ is 72 cm⁻¹, moving the atoms mostly perpendicular to c, with 39% of its kinetic energy on S, 34% on Cr (19% on Cr4 and 14% on Cr3), 14% on Sn and 13% on Cu; and the lowest mode of the waves that double the cell, at q = (0, 0, 3/2), is 41 cm⁻¹, moving the atoms mostly perpendicular to c, with 39% of its kinetic energy on S (14% on S5), 30% on Cr (18% on Cr3), 21% on Sn and 10% on Cu. A mode can be low because its atoms are heavy, so these shares needn't show which atom is held most loosely.", "A separate calculation of its harmonic spectrum, by frozen waves, found no imaginary mode at its own wavevectors.", "The remaining notes are on the crystal's structure and ground state.", "The magnetic order is undecided, since the lowest states are too close to rank with confidence."]}, "run_times": {"this_property": ["Drawing of randomly displaced supercells: 2 s on 4 vCPUs (Intel Xeon).", "r²SCAN single point, 54 runs (spin-polarised): from 43 s (84 atoms, 2×2×2 k-mesh) to 8.1 min (84 atoms, 30 k-points) on 16 vCPUs, summing to 2.3 h.", "phono3py and FourPhonon, phonon Boltzmann transport with three-phonon scattering and randomly sampled four-phonon processes, after a fit of force constants to given forces (28 atoms, 225 three-phonon q-points): 10 min on 16 vCPUs (AMD EPYC).", "Together these used 40 vCPU-hours."]}}